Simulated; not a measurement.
{"formula": "PdHBr4", "space_group": "C2/c", "property": "magnetic ground state among collinear orders", "method": {"name": "r²SCAN+rVV10", "program": "dft", "known_error": "On oxides and halides that come out as metals without a U in our tests, it told rightly whether a magnet has a net moment or is an antiferromagnet in 25 of 44, and gave moments to 32 of 38 that have no magnetic order. Its competing phases and elements may have used any of our builds. Put on one zero, their energies agreed within 0.13 meV per atom in nine of ten, but about one magnetic run in fifty ended in another state."}, "notes": ["The moments are spins alone, and a site's is that within a sphere whose radius is about 0.4 of its atom's shortest bond.", "A label such as Br1 counts that element's sites, in the structure's order.", "The polarisation is averaged over about 0.1 eV.", "Without a U, r²SCAN+rVV10 can turn an insulating oxide or halide with moments into a metal.", "r²SCAN+rVV10 can give a metal moments that are too large, or that the real one lacks, and can choose the wrong order."], "caution": "Some of these results are doubtful; see the notes after them.", "structure": {"cell": {"a": 5.978, "b": 17.422, "c": 6.454, "beta": 97.56}, "sites": [["Pd", "4e", 0, 0.054, 0.25], ["H", "4e", 0, 0.6542, 0.25], ["Br", "8f", 0.2389, 0.1602, 0.1095], ["Br", "8f", 0.2409, 0.0513, 0.5931]], "relaxed_in": "r²SCAN+rVV10", "starting_structure": "a calculated one from the Alexandria database"}, "values": {"magnetic_order": "ferromagnetic", "kind_of_order_is_decided_in_this_method": false, "net_moment_μB_per_formula_unit": 1.0, "magnetisation_T": 0.07, "site_moments_μB": {"Pd": 0.54, "Br1": 0.03, "Br2": 0.08}, "spin_polarisation_at_fermi_level_percent": 100, "whole_band_gap_of_the_insulating_spin_eV": 1.1, "list_of_orders": [{"order": "parallel spins", "energy_meV_per_magnetic_atom": 0}, {"order": "spins opposed in none of the Pd–Pd pairs at 3.74 Å, none at 5.98 Å and all at 7.96 Å", "energy_meV_per_magnetic_atom": 4.7}, {"order": "spins opposed in half of the Pd–Pd pairs at 3.74 Å, all at 5.98 Å and all at 7.96 Å", "energy_meV_per_magnetic_atom": 11.3}, {"order": "spins opposed in none of the Pd–Pd pairs at 3.74 Å, all at 5.98 Å and half at 7.96 Å", "energy_meV_per_magnetic_atom": 11.7}, {"order": "spins opposed in all of the Pd–Pd pairs at 3.74 Å, all at 5.98 Å and half at 7.96 Å", "energy_meV_per_magnetic_atom": 19.1}]}, "ground_state": {"method": "r²SCAN+rVV10", "program": "dft", "energy_above_hull_meV_per_atom": 79}, "notes_on_the_results": {"notes": ["By their coarse meshes of k-points, the list's energies can be several meV off.", "The magnetic order is undecided, since the lowest states are too close to rank with confidence. The values are for one of them.", "This is the lowest state found from 17 collinear starts. The list's distances and energies, per Pd, are from rougher runs with fewer k-points, on the structure relaxed from parallel spins. The list leaves out further states, from +11.8 up.", "It is a half-metal, with its gap in the minority spin."]}}